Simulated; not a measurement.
{"series": "A free film of monoclinic (P2₁/c) ZrO2 with (100) faces, at its crystal's own lattice, bare", "what_changes": "the thickness", "about": "These values are gathered from the members' own records, and the series may have further members that aren't given here. A pair of members is compared in the methods that have both. The methods disagree on it if two put it in opposite orders, each by more than any stated margin, and it's otherwise too close to tell if one is within that margin. Signs are counted likewise. A percentage is null where the mean size is within the margin. Agreement between methods doesn't show that they're right.", "quantities": [{"quantity": "the mean surface energy of its two faces, in J/m²", "methods_and_checks": ["Single points, in VASP unless another code is named, on r²SCAN+rVV10 structures that the learned potential PET-MAD searched, at 0 K with static nuclei. One-shot HSE06 is HSE06's energy and levels on r²SCAN+rVV10's orbitals, without self-consistency. r²SCAN+rVV10's bare surface energies, as means over Wulff shapes, against 17 measured on oxides, nearly all by calorimetry on powders: 28% off on average (our mark is 25%), and 7 are too large in size; the changes between them are 79% off (mark 50%), and 37 of 49 go the right way. This missed our marks. The measurements disagree too: monoclinic ZrO2 has 3.45 J/m² by its heat of solution (Radha et al., 2009), and 1.93 by that of adsorbing water (Drazin and Castro, 2015). r²SCAN+rVV10's shifts of the outer atoms, against 18 from diffraction on TiO2, Al2O3, MgO and ZnO: 64% off on average (our mark is 40%), and 12 are too large in size; 16 of 18 have the right sign. This missed our marks. A search with twice the effort, from another seed, found a lower form, by over 0.02 J/m², in 0 of 40 bare films that keep their phase. The largest gain was 0.00 J/m², or 0% of their mean surface energy. The records give the forms so found, but a film with no such start may have missed as much."], "members": [{"member": "2 layers", "note": "A film that we count as having left this phase is 0.22 J/m² lower in r²SCAN+rVV10. Any faces with which it leaves its phase are passed over, so its faces needn't be those that it has at other thicknesses.", "r²SCAN+rVV10": 1.808, "r²SCAN": 1.604, "PBEsol": 1.471, "LDA": 1.69, "one-shot HSE06": 1.49, "HSE06": 1.489}, {"member": "3 layers", "note": "A film that we count as having left this phase is 0.58 J/m² lower in r²SCAN+rVV10. Any faces with which it leaves its phase are passed over, so its faces needn't be those that it has at other thicknesses. Its cut leaves two unlike faces.", "r²SCAN+rVV10": 2.308, "r²SCAN": 2.093, "PBEsol": 1.984, "LDA": 2.219, "one-shot HSE06": 1.99, "HSE06": 1.99}, {"member": "4 layers", "r²SCAN+rVV10": 1.941, "r²SCAN": 1.724, "PBEsol": 1.59, "LDA": 1.811, "one-shot HSE06": 1.62, "HSE06": 1.618}, {"member": "5 layers", "note": "Its cut leaves two unlike faces.", "r²SCAN+rVV10": 2.177, "r²SCAN": 1.952, "PBEsol": 1.831, "LDA": 2.087, "one-shot HSE06": 1.852, "HSE06": 1.849}, {"member": "6 layers", "r²SCAN+rVV10": 1.951, "r²SCAN": 1.731, "PBEsol": 1.597, "LDA": 1.818, "one-shot HSE06": 1.627, "HSE06": 1.624}, {"member": "7 layers", "note": "Its cut leaves two unlike faces.", "r²SCAN+rVV10": 2.178, "r²SCAN": 1.952, "PBEsol": 1.832, "LDA": 2.089, "one-shot HSE06": 1.853, "HSE06": 1.85}, {"member": "8 layers", "r²SCAN+rVV10": 1.952, "r²SCAN": 1.731, "PBEsol": 1.599, "LDA": 1.821, "one-shot HSE06": 1.627, "HSE06": 1.625}, {"member": "12 layers", "r²SCAN+rVV10": 1.951, "r²SCAN": 1.73, "PBEsol": 1.596, "LDA": 1.817, "one-shot HSE06": 1.626}], "agreement": {"margin": 0.02, "all methods": {"on_each_member's_sign": {"agree": 8, "disagree": 0}, "on_each_pair's_order": {"agree": 21, "disagree": 0, "too_close_to_tell": 7}}, "r²SCAN against r²SCAN+rVV10": {"on_each_member's_sign": {"agree": 8, "disagree": 0}, "on_each_pair's_order": {"agree": 21, "disagree": 0, "too_close_to_tell": 7}, "mean_difference": -0.219, "mean_absolute_difference_as_percent_of_the_mean_size": 10.8, "mean_absolute_difference_in_changes_between_members_as_percent_of_their_mean_size": 4.0}, "PBEsol against r²SCAN+rVV10": {"on_each_member's_sign": {"agree": 8, "disagree": 0}, "on_each_pair's_order": {"agree": 21, "disagree": 0, "too_close_to_tell": 7}, "mean_difference": -0.346, "mean_absolute_difference_as_percent_of_the_mean_size": 17.0, "mean_absolute_difference_in_changes_between_members_as_percent_of_their_mean_size": 6.1}, "LDA against r²SCAN+rVV10": {"on_each_member's_sign": {"agree": 8, "disagree": 0}, "on_each_pair's_order": {"agree": 21, "disagree": 0, "too_close_to_tell": 7}, "mean_difference": -0.114, "mean_absolute_difference_as_percent_of_the_mean_size": 5.6, "mean_absolute_difference_in_changes_between_members_as_percent_of_their_mean_size": 12.5}, "one-shot HSE06 against r²SCAN+rVV10": {"on_each_member's_sign": {"agree": 8, "disagree": 0}, "on_each_pair's_order": {"agree": 21, "disagree": 0, "too_close_to_tell": 7}, "mean_difference": -0.323, "mean_absolute_difference_as_percent_of_the_mean_size": 15.9, "mean_absolute_difference_in_changes_between_members_as_percent_of_their_mean_size": 1.8}, "HSE06 against r²SCAN+rVV10": {"on_each_member's_sign": {"agree": 7, "disagree": 0}, "on_each_pair's_order": {"agree": 17, "disagree": 0, "too_close_to_tell": 4}, "mean_difference": -0.324, "mean_absolute_difference_as_percent_of_the_mean_size": 15.9, "mean_absolute_difference_in_changes_between_members_as_percent_of_their_mean_size": 2.4}}}, {"quantity": "the film's energy over the compound's usual crystal, in meV per cation", "methods_and_checks": ["Single points, in VASP unless another code is named, on r²SCAN+rVV10 structures that the learned potential PET-MAD searched, at 0 K with static nuclei. One-shot HSE06 is HSE06's energy and levels on r²SCAN+rVV10's orbitals, without self-consistency. r²SCAN+rVV10's bare surface energies, as means over Wulff shapes, against 17 measured on oxides, nearly all by calorimetry on powders: 28% off on average (our mark is 25%), and 7 are too large in size; the changes between them are 79% off (mark 50%), and 37 of 49 go the right way. This missed our marks. The measurements disagree too: monoclinic ZrO2 has 3.45 J/m² by its heat of solution (Radha et al., 2009), and 1.93 by that of adsorbing water (Drazin and Castro, 2015). r²SCAN+rVV10's shifts of the outer atoms, against 18 from diffraction on TiO2, Al2O3, MgO and ZnO: 64% off on average (our mark is 40%), and 12 are too large in size; 16 of 18 have the right sign. This missed our marks. A search with twice the effort, from another seed, found a lower form, by over 0.02 J/m², in 0 of 40 bare films that keep their phase. The largest gain was 0.00 J/m², or 0% of their mean surface energy. The records give the forms so found, but a film with no such start may have missed as much."], "members": [{"member": "2 layers", "note": "A film that we count as having left this phase is 0.22 J/m² lower in r²SCAN+rVV10. Any faces with which it leaves its phase are passed over, so its faces needn't be those that it has at other thicknesses.", "r²SCAN+rVV10": 1562.3, "r²SCAN": 1386.6, "PBEsol": 1271.3, "LDA": 1460.4, "one-shot HSE06": 1288.0, "HSE06": 1286.5}, {"member": "3 layers", "note": "A film that we count as having left this phase is 0.58 J/m² lower in r²SCAN+rVV10. Any faces with which it leaves its phase are passed over, so its faces needn't be those that it has at other thicknesses. Its cut leaves two unlike faces.", "r²SCAN+rVV10": 1329.9, "r²SCAN": 1205.7, "PBEsol": 1143.3, "LDA": 1278.3, "one-shot HSE06": 1146.3, "HSE06": 1146.3}, {"member": "4 layers", "r²SCAN+rVV10": 838.8, "r²SCAN": 745.0, "PBEsol": 687.2, "LDA": 782.6, "one-shot HSE06": 699.9, "HSE06": 699.0}, {"member": "5 layers", "note": "Its cut leaves two unlike faces.", "r²SCAN+rVV10": 752.5, "r²SCAN": 674.9, "PBEsol": 633.0, "LDA": 721.4, "one-shot HSE06": 640.3, "HSE06": 639.3}, {"member": "6 layers", "r²SCAN+rVV10": 562.1, "r²SCAN": 498.7, "PBEsol": 460.1, "LDA": 523.7, "one-shot HSE06": 468.5, "HSE06": 468.0}, {"member": "7 layers", "note": "Its cut leaves two unlike faces.", "r²SCAN+rVV10": 537.9, "r²SCAN": 482.0, "PBEsol": 452.4, "LDA": 515.9, "one-shot HSE06": 457.5, "HSE06": 456.8}, {"member": "8 layers", "r²SCAN+rVV10": 421.7, "r²SCAN": 373.9, "PBEsol": 345.4, "LDA": 393.3, "one-shot HSE06": 351.5, "HSE06": 351.1}, {"member": "12 layers", "r²SCAN+rVV10": 281.0, "r²SCAN": 249.1, "PBEsol": 229.9, "LDA": 261.6, "one-shot HSE06": 234.1}], "agreement": {"margin": 3.0, "all methods": {"on_each_member's_sign": {"agree": 8, "disagree": 0}, "on_each_pair's_order": {"agree": 28, "disagree": 0}}, "r²SCAN against r²SCAN+rVV10": {"on_each_member's_sign": {"agree": 8, "disagree": 0}, "on_each_pair's_order": {"agree": 28, "disagree": 0}, "mean_difference": -83.8, "mean_absolute_difference_as_percent_of_the_mean_size": 10.7, "mean_absolute_difference_in_changes_between_members_as_percent_of_their_mean_size": 10.4}, "PBEsol against r²SCAN+rVV10": {"on_each_member's_sign": {"agree": 8, "disagree": 0}, "on_each_pair's_order": {"agree": 28, "disagree": 0}, "mean_difference": -133.0, "mean_absolute_difference_as_percent_of_the_mean_size": 16.9, "mean_absolute_difference_in_changes_between_members_as_percent_of_their_mean_size": 16.8}, "LDA against r²SCAN+rVV10": {"on_each_member's_sign": {"agree": 8, "disagree": 0}, "on_each_pair's_order": {"agree": 28, "disagree": 0}, "mean_difference": -43.6, "mean_absolute_difference_as_percent_of_the_mean_size": 5.6, "mean_absolute_difference_in_changes_between_members_as_percent_of_their_mean_size": 5.7}, "one-shot HSE06 against r²SCAN+rVV10": {"on_each_member's_sign": {"agree": 8, "disagree": 0}, "on_each_pair's_order": {"agree": 28, "disagree": 0}, "mean_difference": -125.0, "mean_absolute_difference_as_percent_of_the_mean_size": 15.9, "mean_absolute_difference_in_changes_between_members_as_percent_of_their_mean_size": 16.1}, "HSE06 against r²SCAN+rVV10": {"on_each_member's_sign": {"agree": 7, "disagree": 0}, "on_each_pair's_order": {"agree": 21, "disagree": 0}, "mean_difference": -137.0, "mean_absolute_difference_as_percent_of_the_mean_size": 16.0, "mean_absolute_difference_in_changes_between_members_as_percent_of_their_mean_size": 16.4}}}, {"quantity": "the film's gap, in eV", "methods_and_checks": ["Single points, in VASP unless another code is named, on r²SCAN+rVV10 structures that the learned potential PET-MAD searched, at 0 K with static nuclei. One-shot HSE06 is HSE06's energy and levels on r²SCAN+rVV10's orbitals, without self-consistency. The crystals' ionisation energies in HSE06, one-shot or self-consistent, against 9 from photoemission on oxides and GaN: 7% off on average (our mark is 10%), and 3 are too large in size; the changes between them are 71% off (mark 50%), and 24 of 27 go the right way. This missed our marks. A search with twice the effort, from another seed, found a lower form, by over 0.02 J/m², in 0 of 40 bare films that keep their phase. The largest gain was 0.00 J/m², or 0% of their mean surface energy. The records give the forms so found, but a film with no such start may have missed as much. One-shot gaps are wider than self-consistent ones by 10% in TiO2, 32% in CeO2, and within 5% of them in our other compounds that had both."], "members": [{"member": "2 layers", "note": "A film that we count as having left this phase is 0.22 J/m² lower in r²SCAN+rVV10. Any faces with which it leaves its phase are passed over, so its faces needn't be those that it has at other thicknesses.", "r²SCAN+rVV10": 3.94, "one-shot HSE06": 5.06, "HSE06": 4.96}, {"member": "3 layers", "note": "A film that we count as having left this phase is 0.58 J/m² lower in r²SCAN+rVV10. Any faces with which it leaves its phase are passed over, so its faces needn't be those that it has at other thicknesses. Its cut leaves two unlike faces.", "r²SCAN+rVV10": 3.32, "one-shot HSE06": 4.37, "HSE06": 4.27}, {"member": "4 layers", "r²SCAN+rVV10": 3.98, "one-shot HSE06": 5.15, "HSE06": 5.03}, {"member": "5 layers", "note": "Its cut leaves two unlike faces.", "r²SCAN+rVV10": 3.96, "one-shot HSE06": 5.14, "HSE06": 5.03}, {"member": "6 layers", "r²SCAN+rVV10": 3.94, "one-shot HSE06": 5.1, "HSE06": 4.99}, {"member": "7 layers", "note": "Its cut leaves two unlike faces.", "r²SCAN+rVV10": 3.9, "one-shot HSE06": 5.09, "HSE06": 4.98}, {"member": "8 layers", "r²SCAN+rVV10": 3.94, "one-shot HSE06": 5.11, "HSE06": 4.99}, {"member": "12 layers", "r²SCAN+rVV10": 3.91, "one-shot HSE06": 5.08}], "agreement": {"margin": 0.05, "all methods": {"on_each_member's_sign": {"agree": 8, "disagree": 0}, "on_each_pair's_order": {"agree": 8, "disagree": 0, "too_close_to_tell": 20}}, "one-shot HSE06 against r²SCAN+rVV10": {"on_each_member's_sign": {"agree": 8, "disagree": 0}, "on_each_pair's_order": {"agree": 9, "disagree": 0, "too_close_to_tell": 19}, "mean_difference": 1.15, "mean_absolute_difference_as_percent_of_the_mean_size": 29.8, "mean_absolute_difference_in_changes_between_members_as_percent_of_their_mean_size": 26.1}, "HSE06 against r²SCAN+rVV10": {"on_each_member's_sign": {"agree": 7, "disagree": 0}, "on_each_pair's_order": {"agree": 6, "disagree": 0, "too_close_to_tell": 15}, "mean_difference": 1.04, "mean_absolute_difference_as_percent_of_the_mean_size": 26.9, "mean_absolute_difference_in_changes_between_members_as_percent_of_their_mean_size": 23.3}}}, {"quantity": "the crystal's ionisation energy through the film's faces, as their mean, in eV", "methods_and_checks": ["Single points, in VASP unless another code is named, on r²SCAN+rVV10 structures that the learned potential PET-MAD searched, at 0 K with static nuclei. One-shot HSE06 is HSE06's energy and levels on r²SCAN+rVV10's orbitals, without self-consistency. The crystals' ionisation energies in HSE06, one-shot or self-consistent, against 9 from photoemission on oxides and GaN: 7% off on average (our mark is 10%), and 3 are too large in size; the changes between them are 71% off (mark 50%), and 24 of 27 go the right way. This missed our marks. A search with twice the effort, from another seed, found a lower form, by over 0.02 J/m², in 0 of 40 bare films that keep their phase. The largest gain was 0.00 J/m², or 0% of their mean surface energy. The records give the forms so found, but a film with no such start may have missed as much. One-shot gaps are wider than self-consistent ones by 10% in TiO2, 32% in CeO2, and within 5% of them in our other compounds that had both."], "members": [{"member": "2 layers", "note": "A film that we count as having left this phase is 0.22 J/m² lower in r²SCAN+rVV10. Any faces with which it leaves its phase are passed over, so its faces needn't be those that it has at other thicknesses.", "r²SCAN+rVV10": 7.48, "one-shot HSE06": 8.23, "HSE06": 8.25}, {"member": "3 layers", "note": "A film that we count as having left this phase is 0.58 J/m² lower in r²SCAN+rVV10. Any faces with which it leaves its phase are passed over, so its faces needn't be those that it has at other thicknesses. Its cut leaves two unlike faces.", "r²SCAN+rVV10": 7.34, "one-shot HSE06": 8.08, "HSE06": 8.07}, {"member": "4 layers", "r²SCAN+rVV10": 7.78, "one-shot HSE06": 8.51, "HSE06": 8.52}, {"member": "5 layers", "note": "Its cut leaves two unlike faces.", "r²SCAN+rVV10": 7.64, "one-shot HSE06": 8.37, "HSE06": 8.37}, {"member": "6 layers", "r²SCAN+rVV10": 7.78, "one-shot HSE06": 8.51, "HSE06": 8.52}, {"member": "7 layers", "note": "Its cut leaves two unlike faces.", "r²SCAN+rVV10": 7.64, "one-shot HSE06": 8.37, "HSE06": 8.36}, {"member": "8 layers", "r²SCAN+rVV10": 7.76, "one-shot HSE06": 8.5, "HSE06": 8.5}, {"member": "12 layers", "r²SCAN+rVV10": 7.77, "one-shot HSE06": 8.5}], "agreement": {"margin": 0.05, "all methods": {"on_each_member's_sign": {"agree": 8, "disagree": 0}, "on_each_pair's_order": {"agree": 21, "disagree": 0, "too_close_to_tell": 7}}, "one-shot HSE06 against r²SCAN+rVV10": {"on_each_member's_sign": {"agree": 8, "disagree": 0}, "on_each_pair's_order": {"agree": 21, "disagree": 0, "too_close_to_tell": 7}, "mean_difference": 0.735, "mean_absolute_difference_as_percent_of_the_mean_size": 9.6, "mean_absolute_difference_in_changes_between_members_as_percent_of_their_mean_size": 4.3}, "HSE06 against r²SCAN+rVV10": {"on_each_member's_sign": {"agree": 7, "disagree": 0}, "on_each_pair's_order": {"agree": 17, "disagree": 0, "too_close_to_tell": 4}, "mean_difference": 0.739, "mean_absolute_difference_as_percent_of_the_mean_size": 9.7, "mean_absolute_difference_in_changes_between_members_as_percent_of_their_mean_size": 8.8}}}, {"quantity": "the mean surface stress, in N/m", "methods_and_checks": ["Single points, in VASP unless another code is named, on r²SCAN+rVV10 structures that the learned potential PET-MAD searched, at 0 K with static nuclei. One-shot HSE06 is HSE06's energy and levels on r²SCAN+rVV10's orbitals, without self-consistency. It hasn't been checked against measurements. A search with twice the effort, from another seed, found a lower form, by over 0.02 J/m², in 0 of 40 bare films that keep their phase. The largest gain was 0.00 J/m², or 0% of their mean surface energy. The records give the forms so found, but a film with no such start may have missed as much."], "members": [{"member": "2 layers", "note": "A film that we count as having left this phase is 0.22 J/m² lower in r²SCAN+rVV10. Any faces with which it leaves its phase are passed over, so its faces needn't be those that it has at other thicknesses.", "r²SCAN+rVV10": -0.57}, {"member": "3 layers", "note": "A film that we count as having left this phase is 0.58 J/m² lower in r²SCAN+rVV10. Any faces with which it leaves its phase are passed over, so its faces needn't be those that it has at other thicknesses. Its cut leaves two unlike faces.", "r²SCAN+rVV10": 0.26}, {"member": "4 layers", "r²SCAN+rVV10": 0.0}, {"member": "5 layers", "note": "Its cut leaves two unlike faces.", "r²SCAN+rVV10": 1.57}, {"member": "6 layers", "r²SCAN+rVV10": 0.04}, {"member": "7 layers", "note": "Its cut leaves two unlike faces.", "r²SCAN+rVV10": 1.62}, {"member": "8 layers", "r²SCAN+rVV10": 0.06}, {"member": "12 layers", "r²SCAN+rVV10": 0.02}]}]}